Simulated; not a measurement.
{"what": "Modifying a surface, as before an etch: added O, on bare ZrN(100)", "coverage": "2 O atoms in the cell, which is 2.4 per nm², or 1/4 for each (1×1) cell of the unreconstructed face", "series": "The coverage changes, through 1, 2, 4, 6, 8, 12, 16 and 24 in the cell.", "method": "Plane-wave PAW DFT in our DFT code, with a smooth cutoff centred on 570 eV, a shifted 4×4 mesh, a dipole correction, and Gaussian smearing of 0.2 eV, extrapolated to zero. Slabs and gases were relaxed in r²SCAN+rVV10. RPBE and rev-vdW-DF2 are single points on the r²SCAN+rVV10 structures and lattice, and of those only rev-vdW-DF2 has dispersion. The cell keeps the untreated lattice, so a modified layer can be strained. Energies have no zero-point, thermal or spin–orbit terms, and none is a barrier. Each slab's energy had a search for lower electronic states, spin-polarised ones included. Each gas is the lowest of a few shapes, in each functional's own lowest spin, which needn't be the measured ground state.", "starting_surface": "Zr₃₂N₃₂, over 83.8 Å². The slab was cut from the bulk crystal, with 4 atomic layers. The lowest 2 are held at the bulk's places.", "search": "Basin hopping with short anneals, on the learned potentials PET-MAD-XS and PET-MAD-S (1.6), which have no spin, tried 5,923 structures, with the added atoms on the surface, in its bonds and beneath it. The lowest structures on like materials and with other added elements were also tried here, first on a learned potential. The surface's own atoms could move, but none was added or lost. A structure didn't count if a molecule had come off, if two like added atoms had bonded, if one lay among the held atoms, or if it stood over 6 Å above the starting top. DFT calculated 12 of them and relaxed 3, with PET-MAD-S choosing the optimiser's steps. DFT ranked them without spin, apart from the few that had a search for lower states, and then tried 2 of the others again with spin. The lowest in this cell needn't be the real surface's form, nor one that it can reach.", "known_errors": "This surface's values haven't been checked against measurements. On elemental metals, r²SCAN+rVV10 overbound 14 measured adatoms by a mean 12% of their bonds (0.41 eV), and RPBE erred by 5%. Against nine measured enthalpies of reactions among main-group gases, the bare electronic energies were off by a mean 2% (0.16 eV) in r²SCAN+rVV10, 8% in RPBE, 5% in rev-vdW-DF2 and 2% in HSE06. Against four of tungsten's fluorides, which also lack spin–orbit coupling, r²SCAN+rVV10 overbound by a mean 7% (0.9 eV). Removal energies haven't been checked against measurements, and aren't etch rates. They can jump by several eV between coverages, with how well the hole heals. Of about 1,600 whose remaining atoms another calculation also reached, a fifth were over 10% lower with the rest in its lowest known form. RPBE's removal energies can be far below the others'. In one test each on Si, TiN and HfO₂, relaxing the slabs in RPBE at its own volume raised them by 1, 5 and 19% (up to 0.65 eV), which closed under a fifth of that difference. A second search, twice as hard and from another seed, ended over 0.05 eV a cell above or below the first in 3 of 78 plain overlayers, and in 33 of 76 rebuilt layers. Those 33 differed by a median 3% of the mean reaction energy (0.04 eV), and four by over 10%. On the same structures and one k-point, VASP differed from our DFT code by a mean 0.7% in both 173 reaction energies (0.01 eV) and 100 removal energies (0.03 eV). Lower structures can still have been missed. A rebuilt layer's shift of levels depends on the structure that its search ended in, which all the methods share. In 76 such layers a second search moved it by a mean 22% (0.24 eV) in r²SCAN+rVV10, and by up to 2 eV, with a change of sign. It moved 78 plain overlayers' shifts by a mean 4%, and seven of those by 0.05 to 0.5 eV.", "lowest_structure_in_r²SCAN+rVV10": "Back bonds broken in the cell: 2. Added atoms that lie beneath a neighbour: 0.", "reaction_energies_eV (negative is downhill)": [{"reaction": "1/2 O₂(g) → O(surface)", "mean_from_the_starting_surface": {"r²SCAN+rVV10": -3.68, "RPBE": -3.08, "rev-vdW-DF2": -3.35}, "methods_on_its_sign": "they agree", "mean_from_1_to_2_in_the_cell": {"r²SCAN+rVV10": -3.72, "RPBE": -2.95, "rev-vdW-DF2": -3.38}}, {"reaction": "O(g) → O(surface)", "mean_from_the_starting_surface": {"r²SCAN+rVV10": -6.51, "RPBE": -5.98, "rev-vdW-DF2": -6.44}, "methods_on_its_sign": "they agree"}, {"reaction": "H₂O(g) → O(surface) + H₂(g)", "mean_from_the_starting_surface": {"r²SCAN+rVV10": -1.19, "RPBE": -0.72, "rev-vdW-DF2": -0.93}, "methods_on_its_sign": "they agree"}], "taking_off_an_atom": {"about": "The energy to take one atom of the surface into the gas, alone or with ligands from within 5 Å. PET-MAD-S ranked up to 12 unlike atoms that have enough within that reach, mostly with only their own and the nearest others, and DFT relaxed what the easiest of those left behind. That had no further search, so each value is an upper bound on its reaction's energy in this cell. A lone atom was taken from a modified site. Bonds and moves are net changes, since a like atom can drop into the hole. Only these products were tried.", "from_this_surface": [{"leaves_as": "Zr(g)", "its_unpaired_electrons_in_r²SCAN+rVV10": 4, "energy_eV": {"r²SCAN+rVV10": 8.57, "RPBE": 7.84, "rev-vdW-DF2": 9.19}, "methods_on_the_sign": "they agree", "bonds_cut": {"Zr–N": 5, "Zr–O": 1}, "net_bonds_gained_by_the_rest": {"Zr–O": 1}, "atoms_tried": 2, "largest_move_of_the_rest_Å": 1.95}, {"leaves_as": "ZrO₂(g)", "its_unpaired_electrons_in_r²SCAN+rVV10": 0, "energy_eV": {"r²SCAN+rVV10": 7.21, "RPBE": 5.3, "rev-vdW-DF2": 6.63}, "methods_on_the_sign": "they agree", "bonds_cut": {"Zr–N": 5, "Zr–O": 4}, "net_bonds_gained_by_the_rest": {"Zr–N": 4}, "its_ligands": "It had none of its 2 ligands, and took 2 from other atoms.", "atoms_tried": 4, "largest_move_of_the_rest_Å": 1.19}, {"leaves_as": "NO(g)", "its_unpaired_electrons_in_r²SCAN+rVV10": 1, "energy_eV": {"r²SCAN+rVV10": 6.47, "RPBE": 5.22, "rev-vdW-DF2": 5.7}, "methods_on_the_sign": "they agree", "bonds_cut": {"Zr–N": 5, "Zr–O": 2}, "net_bonds_gained_by_the_rest": {"Zr–O": 3, "Zr–N": 4}, "its_ligands": "It had none of its 1 ligand, and took 1 from other atoms.", "atoms_tried": 4, "largest_move_of_the_rest_Å": 2.52}], "from_the_starting_surface": [{"leaves_as": "Zr(g)", "its_unpaired_electrons_in_r²SCAN+rVV10": 4, "energy_eV": {"r²SCAN+rVV10": 8.88, "RPBE": 8.31, "rev-vdW-DF2": 9.48}, "methods_on_the_sign": "they agree", "bonds_cut": {"Zr–N": 5}, "atoms_tried": 1, "largest_move_of_the_rest_Å": 0.18}]}, "the_modified_layer": {"about": "All in r²SCAN+rVV10, as means over each group. For the surface's own atoms, two numbers are the values before and after the modification. Bonds are judged by distance. A back bond joins two of the starting surface's atoms, other than H and terminal groups, and counts as broken once it's 25% longer or another atom has gone into it. ICOHP (more negative for a stronger covalent bond, and not a bond energy) and the bond order ICOBI come from our DFT code's own, still provisional projection, and compare only between bonds of the same elements. Bader's charges are left out where their basins are in doubt. Löwdin's depend on the projection, and show only trends.", "added_atoms": [{"atoms": "2 O, bonded to 2 Zr", "height_over_those_Å": 1.28, "Bader_charge_e": -1.22, "Löwdin_charge_e": -0.65, "O–Zr": {"length_Å": 1.996, "range_Å": [1.97, 2.02], "ICOHP_eV": -6.19, "ICOBI": 0.93}}], "lowest_and_highest_added_atom_over_the_starting_top_Å": [1.78, 1.78], "mean_distance_to_the_nearest_like_added_atom_Å": {"O": 3.0}, "the_surface's_atoms": [{"atoms": "2 Zr, bonded to 1 O of the added atoms", "rise_Å": 0.26, "Bader_charge_e": [1.99, 2.26], "change_of_Löwdin_charge_e": 0.22, "back_bonds_an_atom": {"before": 5.0, "kept": 5.0}, "kept_back_bonds": {"to": "N", "length_Å": [2.268, 2.323], "ICOHP_eV": [-3.69, -3.21], "ICOBI": [0.581, 0.486]}}, {"atoms": "1 Zr, bonded to 2 O of the added atoms", "rise_Å": 1.04, "Bader_charge_e": [2.0, 2.36], "change_of_Löwdin_charge_e": 0.45, "back_bonds_an_atom": {"before": 5.0, "kept": 3.0, "broken": 2.0}, "kept_back_bonds": {"to": "N", "length_Å": [2.292, 2.484], "ICOHP_eV": [-3.59, -2.6], "ICOBI": [0.556, 0.427]}}], "broken_back_bonds_in_the_cell": 2}, "levels_eV": {"work_function_before_and_after": {"r²SCAN+rVV10": [2.29, 3.31], "RPBE": [2.13, 3.17], "rev-vdW-DF2": [2.72, 3.66]}, "its_change": {"r²SCAN+rVV10": 1.02, "RPBE": 1.04, "rev-vdW-DF2": 0.94}}, "other_structures": {"others_that_r²SCAN+rVV10_relaxed_to_within_0.01_to_0.2_eV_a_cell": 2, "some_with_other_sites_or_bonds (which needn't be the next lowest)": [{"r²SCAN+rVV10_energy_above_this_one_eV_a_cell": 0.14, "added_atoms": "2 O bonded to 2 Zr. Broken bonds of the surface's own: 0."}]}, "structure": {"about": "Relaxed in r²SCAN+rVV10, in Cartesian Å, and without its 32 deepest atoms.", "cell": [[9.154, 0.0, 0.0], [0.0, 9.154, 0.0], [0.0, 0.0, 26.0]], "added": ["O 8.38 0.79 10.70", "O 8.38 3.79 10.70"], "others": ["Zr 7.47 2.29 9.81", "Zr 0.00 4.62 9.03", "Zr 0.00 9.11 9.03", "N 4.55 2.29 8.92", "N 4.59 6.87 8.91", "N 2.28 0.01 8.90", "N 2.28 4.57 8.90", "N 9.14 6.87 8.90", "Zr 2.32 6.87 8.77", "Zr 4.59 4.54 8.77", "Zr 4.59 0.04 8.77", "Zr 2.30 2.29 8.77", "Zr 6.81 6.87 8.77", "N 6.79 9.07 8.75", "N 6.79 4.66 8.75", "N 0.06 2.29 8.67", "N 0.00 9.15 6.69", "N 0.00 4.59 6.69", "N 2.30 2.29 6.64", "N 4.58 4.57 6.63", "N 4.58 0.00 6.63", "N 6.86 6.87 6.63", "N 2.28 6.87 6.61", "Zr 4.65 2.29 6.59", "Zr 6.89 4.51 6.58", "Zr 6.89 0.07 6.58", "Zr 4.57 6.87 6.57", "Zr 9.14 6.87 6.57", "Zr 2.26 0.00 6.57", "Zr 2.26 4.57 6.57", "N 6.88 2.29 6.56", "Zr 9.10 2.29 6.54"]}, "run_times": ["r²SCAN+rVV10 relaxation of the starting surface in our DFT code, with other functionals' single points (64 atoms): 1,320 s on 16 vCPUs (AMD EPYC).", "r²SCAN+rVV10 relaxations of a gas in our DFT code, with other functionals' single points, 7 runs (1 to 3 atoms): 29 to 800 s each on 8 vCPUs (AMD EPYC, AMD EPYC 9755, Intel Xeon).", "relaxations with the treatment undone, on the learned potential PET-MAD-S (1.6): 32 s on 32 vCPUs (AMD EPYC 9755).", "r²SCAN+rVV10 relaxations of the surfaces that products leave behind, in our DFT code, with other functionals' single points, 2 runs (63 to 65 atoms): 654 to 3,240 s each on 32 vCPUs (Intel Xeon, Intel Xeon 6975P-C).", "basin hopping on the learned potentials PET-MAD-XS and PET-MAD-S (1.6), 2 runs (66 atoms): 508 to 635 s each on 16 vCPUs (Intel Xeon).", "r²SCAN+rVV10 relaxations of a coverage's candidates in our DFT code, with other functionals' single points, 2 runs (66 atoms): 768 to 1,438 s each on 32 vCPUs (AMD EPYC).", "relaxations with a learned potential, and not DFT, 2 runs (66 atoms): 1 s each on one shared H100."]}